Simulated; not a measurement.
{"formula": "Gd(SO4)(OH)", "space_group": "P2_1/c", "property": "lattice thermal conductivity", "of": {"temperature_K": 600}, "method": {"name": "the phonons' Boltzmann equation with three-phonon, four-phonon and isotope scattering but none by spins, and wave-like tunnelling between branches, on forces from r²SCAN", "program": "The DFT code, phono3py 4.13 and FourPhonon 1.3, with our own scripts for the force constants", "known_error": "In our tests near 300 K, some in PBEsol, crystals that were too anharmonic for this method or had imaginary modes came out at 0.3 to 4 times the measured value."}, "notes": ["The forces are those of the antiferromagnetic state that was calculated, at 0 K. Heat that the spins carry is left out, and so is their scattering of phonons. That scattering would lower the lattice's part, above all where the spins are disordered. In our test at 300 K, MnF₂, MnO and MnTe, and NiO and Fe₂O₃ with a U, came out at 0.7 to 1.4 times their measured conductivities, but Cr₂O₃ at 3.4 times.", "Wavevectors q are in the reciprocal axes of the conventional cell.", "The remaining notes are on the crystal's structure and ground state.", "The gap in r²SCAN is typically 20 to 30% too narrow, by our tests.", "r²SCAN can choose the wrong magnetic order, or give one to a crystal that really has none."], "caution": "Some of these results are doubtful; see the notes after them.", "values": {"conductivity_W_per_m_K": null}, "structure": {"cell": {"a": 4.413, "b": 12.254, "c": 6.953, "beta": 111.02}, "sites": [["Gd", "4e", 0.1639, 0.0618, 0.3014], ["H", "4e", 0.2128, 0.6541, -0.0206], ["S", "4e", 0.4119, 0.1475, 0.8917], ["O", "4e", 0.1982, 0.0687, 0.9511], ["O", "4e", 0.2353, 0.2503, 0.8268], ["O", "4e", 0.235, 0.5826, 0.0432], ["O", "4e", 0.2917, 0.6661, 0.431], ["O", "4e", 0.4808, 0.0991, 0.7176]], "relaxed_in": "r²SCAN", "starting_structure": "a measured one from the Crystallography Open Database"}, "ground_state": {"method": "r²SCAN", "program": "dft", "energy_above_hull_meV_per_atom": 0, "magnetic_order": "antiferromagnetic", "kind_of_order_is_decided_in_this_method": false}, "notes_on_the_results": {"notes": ["The conductivity isn't settled, since the calculation gives its phonons a mean width of 9.7% of their frequencies, which is too wide for the method, whose limit is 8%. That width may be the method's error, since the crystal has stiff bonds, with phonons up to 3679 cm⁻¹, and where such bonds swing, as in a molecular ion, this method can overstate four-phonon scattering. Without four-phonon scattering, whose calculated rates are unsure once they are so high, the mean width would be 3.3%. The fitted force constants give no imaginary phonon.", "The solution itself came to 1.46 W/(m K), as a mean over directions. That and the figures below may be far off, and count as no values. In our tests, crystals that were too anharmonic mostly came out at 0.4 to 0.9 times their measured conductivities, but CuI at 4 times. The force constants were fitted to the forces in 70 randomly displaced supercells, with Born charges found by perturbation theory with PBEsol, on the crystal as relaxed in that.", "By direction, the solution came to 1.62 W/(m K) along a, 1.43 along b and 1.36 along c.", "The heat capacity is 3.11 MJ/(m³ K). In displacements as large as classical thermal motion's, the cubic forces are 19% of the harmonic ones. The strongest bonds set that figure, which says little of a loosely held atom. Over all the modes, most of which carry little heat, the phonons' widths are on average 9.7% of their frequencies, and would be 3.3% without four-phonon scattering. Four-phonon collisions make 20% of the scattering of those that carry the heat.", "Half of the heat is carried by phonons below 53 cm⁻¹, and nine tenths below 196, in a spectrum that reaches 3679 and whose widest gap runs from 1260 to 3670. Half is carried by free paths of over 7.0 nm, in modes that hold 0.52% of the heat capacity. Half is carried by phonons that are faster than 2.8 km/s, and half by those that live longer than 2.2 ps. These medians follow whichever modes still carry the heat, so more scattering can raise them.", "By frequency, in steps of 50 cm⁻¹ from zero, the shares of the heat are 42, 39, 6, 4, 2, 0, 0, 1, 1 and 1%, with 4% above 500. By branch, counted from the lowest at each wavevector, the first 6 carry 25, 21, 11, 11, 10 and 2%, and the other 90 together 20%.", "These are the 8 modes with the largest shares of the heat on this mesh of 189 wavevectors, each with its number of equivalent wavevectors, its frequency, speed and lifetime, and their joint share: branch 1 at q = (1/9, 1/3, 0), ×4, 32 cm⁻¹, 3.7 km/s, 5.5 ps, 3.6%; branch 1 at q = (1/9, 0, 0), ×2, 25 cm⁻¹, 4.2 km/s, 7.0 ps, 3.3%; branch 2 at q = (1/9, 0, −1/7), ×2, 25 cm⁻¹, 4.0 km/s, 7.6 ps, 3.2%; branch 4 at q = (1/9, 0, 0), ×2, 51 cm⁻¹, 5.4 km/s, 4.0 ps, 3.2%; branch 5 at q = (0, 1/3, 1/7), ×4, 62 cm⁻¹, 4.8 km/s, 2.7 ps, 3.0%; branch 1 at q = (0, 0, 1/7), ×2, 20 cm⁻¹, 2.9 km/s, 12 ps, 2.4%; branch 3 at q = (0, 0, 1/7), ×2, 31 cm⁻¹, 4.2 km/s, 6.1 ps, 2.3%; branch 4 at q = (0, 1/3, 0), ×2, 52 cm⁻¹, 5.3 km/s, 2.5 ps, 2.3%. The modes nearest Γ also stand for the longer waves that the mesh misses, so their shares, and those of the lowest frequencies, depend on the mesh. The four-phonon rates are sampled at random, so the lifetime and share of a mode that is scattered mostly that way can be far off.", "It would be 21% higher without four-phonon scattering, the same with one isotope of each element, and the same by relaxation times. Tunnelling between modes gives 42% of it, or 0.61 W/(m K), which is left out of the shares of the heat above. Our own correction for the longest sound waves, which phono3py's mesh samples poorly, gives 11% of the conductivity. In grains of 100 nm, whose walls scatter every phonon, it is 1.36 W/(m K), or 93% as much. That includes 0.61 W/(m K) of tunnelling, which was calculated again with the walls' scattering added to the modes' widths. Of the heat in those grains, tunnelling aside, half is carried below 55 cm⁻¹ and nine tenths below 222, and the lowest three branches carry 54%. With tunnelling, the conductivity within such a grain is 1.49 W/(m K) along a, 1.36 along b and 1.27 along c. Tunnelling isn't calculated again for the mean values without four-phonon scattering and with one isotope of each element, but is held at 0.61 W/(m K).", "By the fitted force constants, the lowest optical mode at Γ is 40 cm⁻¹, moving the atoms mostly along c, with 63% of its kinetic energy on Gd, 26% on O and 11% on S; and the lowest mode of the waves that double the cell, at q = (0, 1/2, 0), is 27 cm⁻¹, moving the atoms mostly along c, with 60% of its kinetic energy on Gd, 28% on O and 11% on S. Under 40 cm⁻¹ the fit can be off by tens of cm⁻¹, and can hide a weak instability. A mode can be low because its atoms are heavy, so these shares needn't show which atom is held most loosely.", "At 600 K its phonons are strongly damped. Heat then also shifts their frequencies, which is left out, and can change the value by a third or more. The widths and the four-phonon share may be too high, and the conductivity too low, since the crystal has stiff bonds, with phonons up to 3679 cm⁻¹, and where such bonds swing, as in a molecular ion, this method can overstate four-phonon scattering. Hydrogen's zero-point motion is large, and its effect on the force constants is left out. In our test, r²SCAN gave LiH 1.5 times its measured conductivity, and NaH 3 times a pressed pellet's.", "A separate calculation of its harmonic spectrum, by frozen waves, found no imaginary mode at its own wavevectors.", "The remaining notes are on the crystal's structure and ground state.", "The magnetic order is undecided, since the lowest states are too close to rank with confidence."]}, "run_times": {"this_property": ["Drawing of randomly displaced supercells: 3 s on 4 vCPUs (Intel Xeon).", "r²SCAN single point, 74 runs (spin-polarised): from 12 s (96 atoms, 2 k-points) to 86 s (160 atoms, 6 k-points) on 16 vCPUs, summing to 39 min.", "PBEsol single point (32 atoms, 30 k-points, spin-polarised): 43 s on 4 vCPUs (AMD EPYC).", "PBEsol single point (32 atoms, 108 k-points, spin-polarised): 40 s on 16 vCPUs (AMD EPYC).", "PBEsol relaxation (32 atoms, 30 k-points, spin-polarised, 7 steps): 33 s on 16 vCPUs (AMD EPYC).", "PBEsol single point with band energies, 2 runs (32 atoms, 108 k-points, spin-polarised): 41 s (bands at 32 k-points) and 58 s (bands at 84 k-points) on 16 vCPUs (AMD EPYC).", "PBEsol DFPT permittivity and Born charges with their ground state (32 atoms, 30 k-points, further k-points of its own for the field's response, spin-polarised): 86 s on 16 vCPUs (AMD EPYC).", "phono3py and FourPhonon, phonon Boltzmann transport with three-phonon scattering and randomly sampled four-phonon processes, after a fit of force constants to given forces (32 atoms, 189 three-phonon q-points): 12 min on 16 vCPUs (AMD EPYC).", "Together these used 15 vCPU-hours."]}}